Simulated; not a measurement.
{"formula": "HgCd3S4", "space_group": "P-43m", "property": "point defect", "of": {"defect": "Li on Hg's site"}, "method": {"name": "HSE06 supercell at one k-point, with the atoms held where r²SCAN+rVV10 left them after a search in PBEsol, and corrected for its size", "program": "VASP 6.6.1, with our DFT code for the band gap and the permittivities, and pydefect 0.10.1 for the correction", "known_error": "Only two deep acceptors' levels were checked, which were 0.06 and 0.13 eV deeper than measured."}, "notes": ["Charges from +1 to −1 were calculated, in a supercell of 48 atoms whose images lie 10.2 Å apart. There, at one mean-value k-point, away from Γ, VASP relaxed ten defect structures with PBEsol, and then, with r²SCAN+rVV10, the best at each charge that the defect held. A relaxation stops, often at its first step in the second functional, once it is predicted to gain under 4 meV more in the first or 8 meV in the second, and that gain is counted. One that runs out of steps may have up to 50 meV left. The size correction (after Kumagai and Oba) uses a static permittivity of 11.4.", "VASP then ran HSE06 on three of the defect's structures and on the perfect cell, with the atoms held. Those are the states that were stable in r²SCAN or might become so, and the hybrid hasn't tested any other charge. The valence-band top is the perfect cell's highest level, moved by r²SCAN's step from its k-point to the true top, and the gap of 1.7 eV is HSE06's by our DFT code. These values leave out spin–orbit coupling, which hardly changes the ground state's gap.", "This Li has no valence electron left to give once the defect's charge is −1, so at +1 the further holes are on the host's atoms. Only the nearest neighbours are listed, so longer bonds may be left out.", "The remaining notes are on the crystal's structure and ground state.", "Without spin–orbit coupling, a narrow gap in r²SCAN+rVV10 of a compound of Sb, Te, Hg or Tl can be too wide as well as too narrow."], "caution": "Some of these results are doubtful; see the notes after them.", "structure": {"cell": {"a": 5.861}, "sites": [["Hg", "1a", 0, 0, 0], ["Cd", "3c", 0, 0.5, 0.5], ["S", "4e", 0.2518, 0.2518, 0.2518]], "relaxed_in": "r²SCAN+rVV10", "starting_structure": "a calculated one from the Alexandria database"}, "values": {"host_band_gap_eV": 1.66, "stable_charges": [1, -1], "further_charges_may_be_stable": true, "transition_levels": [{"charges": "+1/-1", "above_valence_band_eV": 0.27, "below_conduction_band_eV": 1.39}]}, "ground_state": {"method": "r²SCAN+rVV10", "program": "our DFT code", "energy_above_hull_meV_per_atom": 15, "magnetic_order": "none"}, "notes_on_the_results": {"notes": ["As the Fermi level rises through the gap, the defect's charge goes from +1 to −1. (+1/−1) lies 0.27 eV above the valence-band top and 1.39 eV below the conduction-band bottom. It takes more than one electron at once (negative U), and there the charge 0 lies 0.19 eV higher by a hydrogen-like estimate.", "Counting from the valence-band top, the study from r²SCAN+rVV10's energies, in the same gap, has (+1/0) at 0.07 eV; (0/−1) shallow, about 0.082 eV from the valence-band top by a hydrogen-like model.", "At a charge of −1, it has 4 S at 2.44 Å, where Hg had 4 S at 2.56 Å. At a charge of +1, it has 4 S at 2.31 to 2.43 Å, where Hg had 4 S at 2.56 Å, and lies 0.4 Å off the site, and 2 S atoms have moved 1.1 Å off their sites, and two S have formed a bond of 2.11 Å.", "A charge of 0 came out stable in r²SCAN, and here its energy is only an estimate, so the level that skips it may be false."]}, "run_times": {"this_property": ["Our DFT code, r²SCAN single point, 2 runs (8 atoms): 5 s (54 k-points) and 10 s (256 k-points) on 4 vCPUs (AMD EPYC).", "Our DFT code, r²SCAN single point with band energies, 3 runs (8 atoms): from 6 s (5×5×5 k-mesh, bands at 4 k-points) to 8 s (54 k-points, bands at 19 k-points) on 4 vCPUs (AMD EPYC), summing to 21 s.", "Our DFT code, HSE06 single point (8 atoms, 5×5×5 k-mesh): 24 s on 16 vCPUs (AMD EPYC).", "Our DFT code, r²SCAN DFPT Γ-point phonons, permittivity and Born charges with their ground state (8 atoms, 108 k-points, 500-point k-mesh for the density and further k-points of its own for the field's response): 48 s on 16 vCPUs (AMD EPYC).", "pydefect, finite-size charge corrections, 16 runs: 2 to 3 s each on 4 vCPUs, summing to 34 s.", "Its runs, timed or not, include those on the perfect crystal, and the semilocal search for the defect's structures."]}}